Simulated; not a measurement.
{"kind": "a ferroelectric domain wall's energy and its barrier to moving", "material": "LiI", "phase": "wurtzite (P6₃mc), whose non-polar parent has flat hexagonal layers. That phase is assumed, and needn't be the stable one, nor switch in practice", "condition": "a bulk crystal strained across its polar axis, by −3% in both directions, with c relaxed, as in a film", "wall": "180° wall on (11-20), the armchair inversion boundary", "method": "Plane-wave PAW DFT at 0 K, with no applied field and no zero-point energy, in our DFT code, whose builds are named with the runs below. The main method is r²SCAN+rVV10, on whose forces the structures were relaxed. The periodic cell has 60 sites and two walls, and is 33 Å long. Its first two vectors are the single domain's, and its third was free, under that domain's own stress, so that the energies are enthalpies. The two domains were joined at a plane and relaxed, from 3 starts. The learned potential PET-MAD then relaxed 15 shaken or shifted copies of one wall, and found no other low form that passed our tests. The step is a climbing elastic band of 9 images, on which one wall moves by 2.18 Å to its next like place, everywhere at once. PET-MAD relaxed 4 starting paths, and DFT 1 of them, with steps that the potential proposed. All that was done again in r²SCAN and PBEsol, each from its own relaxed crystal. The values in LDA and HSE06 are single points on the main method's structures, stretched to each one's own lattice, which tend to agree better than separate relaxations would. Our DFT code's energies are on a 3×3×1 k-mesh through Γ, where the relaxations had it shifted, at a cutoff of 390 eV (300 in HSE06). Its search for lower electronic states was on for each of those points, which were closed shells, without spin. A real wall moves far more easily, by small nuclei and with the help of heat.", "numerical_checks": "In a few early wurtzites and PbTiO₃, VASP's wall energies and barriers on the same structures lay within 3% of these. In 19 walls a search three times as wide changed no energy by over 0.1%, and lowered no barrier by over 3.4 mJ/m² (7%). In short cells of 17 wurtzites and PbTiO₃ the RPA's wall energies lay 3 to 14% over r²SCAN's, and its barriers within 9%. In AgI, CuI and CuBr its energies were 25 to 290% higher, and its barriers up to 41%. In nine fluorites its energies lay within 3%, but for the Pbca wall's, which were about 10 mJ/m² (35 to 71%) lower, and its barriers were up to 54% higher. In longer cells GaN's values moved by under 1%, and the energy and barrier of PbTiO₃'s 90° wall by 1.5 and 11%.", "series": ["The 180° wall on (11-20), the armchair inversion boundary, in bulk LiI that is strained across its polar axis, changing the biaxial strain"], "lab_check": "No measured barrier or binding energy was found, nor any directly measured wall energy, so those are unchecked. The main method met five of six marks on walls' structure and gap, which were set beforehand. At GaN's (10-10) wall one domain's Ga layers lie 7.5 pm along c from the other's N layers, against a measured 8 ± 1 (7% less), and the wall expands by 4.7 pm, against 0 ± 4, which is the miss (1.7% of the planes' spacing; Labat et al., doi:10.1021/acsnano.5b03857). That plane is lower than (11-20), as is seen. The gap there is unchanged within 0.4%, where luminescence suggests a fall of 0.55% (arXiv:1607.04036). That met its mark only barely, so small changes of a gap shouldn't be trusted. In GaN with 31% Sc, the steps between facing columns are 2% larger for the metals, and 15% smaller for N, than those imaged in a film that its authors modelled at that share (arXiv:2312.08645).", "wall_energy_mJ_per_m2": {"r²SCAN+rVV10": 43.8, "r²SCAN": 36.6, "PBEsol": 36.4, "LDA": 45.9, "HSE06": 33.8}, "barrier_to_one_step_mJ_per_m2": {"r²SCAN+rVV10": 44.2, "r²SCAN": 39.8, "PBEsol": 41.4, "LDA": 49.3, "HSE06": 37.2}, "agreement": "The methods agree on the sign of the wall's energy, and span 26% of the largest value. The methods agree on the sign of the barrier, and span 25% of the largest value.", "frame": "The wall lies in the xy plane, with the domain A above it and B below, and a step moves it upwards, so that B grows. From the non-polar parent, A's cations are shifted against its anions towards +x, and B's towards −x, and at a 90° wall both towards +z as well. A row is a line of atoms along x.", "in_r²SCAN+rVV10": {"single_domain": {"lattice_Å": {"a": 4.368, "c": 7.507}, "tensile_stress_GPa": {"a": -0.9, "c": 0.0}, "change_of_polarisation_as_the_wall_passes_by_Berry_phases_µC_per_cm2": 49.9}, "expansion_across_the_wall_pm": 7, "offset_of_A's_cation_lattice_from_B's_along_x_and_y_pm": [167, 0], "rows_across_the_wall": {"columns": "element, height above the wall (Å), shift along x (Å) from the middle of its three anions in the basal plane and the two along c", "rows": ["Li -7.6 -1.013", "Li -7.6 -1.013", "Li -5.5 -1.018", "Li -5.5 -1.018", "Li -3.3 -1.007", "Li -3.3 -1.007", "Li -1.1 -0.953", "Li -1.1 -0.953", "Li 1.1 0.953", "Li 1.1 0.953", "Li 3.3 1.008", "Li 3.3 1.008", "Li 5.5 1.018", "Li 5.5 1.018", "Li 7.6 1.015", "Li 7.6 1.014"]}, "bonds_and_charges": {"about": "An ion's neighbours are the counter-ions within 1.27 times the mean of its three shortest bonds.", "in_a_domain": {"Li": {"ions_by_number_of_neighbours": {"4": 2}, "shortest_mean_longest_bond_Å": [2.717, 2.724, 2.74], "least_and_most_Bader_charge": [0.89, 0.89]}, "I": {"least_and_most_Bader_charge": [-0.89, -0.89]}}, "within_2.9_Å_of_the_wall": {"Li": {"ions_by_number_of_neighbours": {"4": 4}, "shortest_mean_longest_bond_Å": [2.697, 2.721, 2.755], "least_and_most_Bader_charge": [0.89, 0.89]}, "I": {"least_and_most_Bader_charge": [-0.89, -0.89]}}, "the_same_at_the_top_of_the_step": {"Li": {"ions_by_number_of_neighbours": {"3": 1, "4": 5}, "shortest_mean_longest_bond_Å": [2.653, 2.711, 2.797], "least_and_most_Bader_charge": [0.89, 0.89]}, "I": {"least_and_most_Bader_charge": [-0.89, -0.88]}}}, "step": {"wall's_area_in_the_cell_Å2": 56.8, "images'_energies_meV": [0, 4, 40, 120, 157, 52, 157, 119, 37, 4, 0], "share_of_the_step's_dipole_by_formal_charges": [0.0, 0.01, 0.06, 0.16, 0.27, 0.5, 0.73, 0.84, 0.95, 1.0, 1.0], "furthest_move": "Li, by 1.68 Å", "order": "The cell's 2 moving rows go one after another."}}, "in_r²SCAN": {"lattice_Å": {"a": 4.409, "c": 7.559}, "tensile_stress_GPa": {"a": -0.9, "c": 0.0}, "change_of_polarisation_as_the_wall_passes_by_Berry_phases_µC_per_cm2": 48.6}, "in_PBEsol": {"lattice_Å": {"a": 4.36, "c": 7.479}, "tensile_stress_GPa": {"a": -0.8, "c": 0.0}, "change_of_polarisation_as_the_wall_passes_by_Berry_phases_µC_per_cm2": 49.8}, "band_edges": {"about": "On the k-mesh, with the potentials lined up in the middles of the domains.", "r²SCAN+rVV10": {"gap_of_a_single_domain_eV": 4.997, "gap_of_the_cell_with_walls_eV": 5.004, "shifts_of_its_valence_and_conduction_edges_eV": [0.01, 0.02]}, "HSE06": {"gap_of_a_single_domain_eV": 5.386, "gap_of_the_cell_with_walls_eV": 5.395, "shifts_of_its_valence_and_conduction_edges_eV": [0.01, 0.02]}}, "structure_in_r²SCAN+rVV10": {"about": "The atoms within 5.5 Å of the plane where the domains were joined, in Å.", "cell": [[7.507, 0.0, 0.0], [0.0, 7.565, 0.0], [-0.002, 3.782, 32.906]], "atoms": ["Li -0.782 2.413 -5.499", "Li 2.972 4.901 -5.499", "I 0.234 4.935 -5.486", "I 3.987 2.380 -5.485", "Li -0.774 6.215 -3.302", "Li 2.980 1.099 -3.302", "I 0.244 1.161 -3.316", "I 3.998 6.153 -3.316", "Li -0.801 2.464 -1.187", "Li 2.953 4.850 -1.187", "I 0.202 4.966 -1.104", "I 3.956 2.348 -1.104", "Li 0.913 6.246 1.196", "Li 4.667 1.068 1.196", "I -0.089 1.183 1.112", "I 3.664 6.131 1.112", "Li 0.887 2.432 3.309", "Li 4.641 4.882 3.310", "I -0.131 4.943 3.326", "I 3.622 2.370 3.326", "I -0.121 1.150 5.491", "I 3.632 6.164 5.491"]}, "run_times": ["r²SCAN+rVV10 relaxation of the unit cell in our DFT code, with starts or steps proposed by the learned potential PET-MAD, and its Berry phases, 2 runs (4 atoms): 23 to 27 s each on 8 vCPUs (AMD EPYC).", "r²SCAN+rVV10 relaxations and elastic bands of a clean wall in our DFT code, with starts or steps proposed by the learned potential PET-MAD (60 atoms): 769 s on 16 vCPUs (Intel Xeon).", "r²SCAN+rVV10 single points in our DFT code, with a search for lower electronic states (60 atoms): 45 s on 16 vCPUs (AMD EPYC).", "LDA relaxation of the unit cell in our DFT code, with starts or steps proposed by the learned potential PET-MAD, and its Berry phases, 2 runs (4 atoms): 21 to 56 s each on 8 vCPUs (AMD EPYC, Intel Xeon).", "LDA single points in our DFT code, with a search for lower electronic states (60 atoms): 82 s on 16 vCPUs (Intel Xeon).", "HSE06 relaxation of the unit cell in our DFT code, with starts or steps proposed by the learned potential PET-MAD, 2 runs (4 atoms): 25 to 31 s each on 8 vCPUs (AMD EPYC).", "HSE06 single points in our DFT code, with a search for lower electronic states (60 atoms): 1,401 s on 16 vCPUs (Intel Xeon).", "r²SCAN relaxation of the unit cell in our DFT code, with starts or steps proposed by the learned potential PET-MAD, and its Berry phases, 2 runs (4 atoms): 21 to 28 s each on 8 vCPUs (AMD EPYC).", "r²SCAN relaxations and elastic bands of a clean wall in our DFT code, with starts or steps proposed by the learned potential PET-MAD (60 atoms): 1,189 s on 16 vCPUs (Intel Xeon).", "r²SCAN single points in our DFT code, with a search for lower electronic states (60 atoms): 79 s on 16 vCPUs (Intel Xeon).", "PBEsol relaxation of the unit cell in our DFT code, with starts or steps proposed by the learned potential PET-MAD, and its Berry phases, 2 runs (4 atoms): 48 to 49 s each on 8 vCPUs (AMD EPYC, Intel Xeon).", "PBEsol relaxations and elastic bands of a clean wall in our DFT code, with starts or steps proposed by the learned potential PET-MAD (60 atoms): 410 s on 16 vCPUs (AMD EPYC).", "PBEsol single points in our DFT code, with a search for lower electronic states (60 atoms): 60 s on 16 vCPUs (Intel Xeon)."]}